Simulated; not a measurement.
{"material": "amorphous Zr₂Al₂O₇", "defect": "Si in place of Al", "method": "These results are calculated by density functional theory, in the hybrid HSE06 unless a key names another functional. The film is modelled by 6 periodic cells, with no surface, which were chosen from 8 for a low energy and a wide gap. First the learned potential PET-MAD-S 1.6 quenched them from the melt at about 60 K/ps, with springs to keep hot anions from pairing. r²SCAN then aged each by keeping whichever of over 100 local disturbances lowered it, and r²SCAN+rVV10 relaxed it to zero stress. Plain r²SCAN then relaxed its atoms once more. Each site is a random Al atom of a cell. The film only relaxes about the defect, and isn't melted or annealed with it, so an impurity that was there during growth may be bonded otherwise. Our plane-wave PAW DFT code relaxed each charge at fixed volume and spin, first in r²SCAN (500 eV) from distorted starts and from the neighbouring charges' structures, and then in HSE06 (450 eV) from the best of those, at Γ. Spin–orbit coupling and zero-point motion are left out. Charged cells have Kumagai and Oba's correction, and vertical levels that of Gake et al., both in our own code, with the film's dielectric constants from perturbation theory in r²SCAN, at Γ in one to three of its cells.", "known_error": "In our tests, mostly on vacancies, H and main-group guests in oxides and nitrides, a site's thermodynamic level in HSE06 moved by 0.05 eV in VASP at the same structures (root mean square), by 0.2 in a cell four times as large, and by 0.2 with 60% more starts, which moved a mean of six sites by 0.1. Most hardly moved, and a few by 1 eV or more. Those starts moved HSE06's vertical levels by 0.4 eV, and formation energies in both HSE06 and r²SCAN by 0.2, apart from two sites in Si₃N₄. Where we compared them, HSE06's gaps of such cells lay from about 1.5 eV under measured ones (SiO₂ and AlN) to about 1 over (Nb₂O₅), so whether a level near an edge is in a real film's gap isn't settled.", "check_against_measurements": "In HSE06, eleven vertical levels in amorphous oxides were 0.9 eV from measured absorption, photoemission and detrapping energies (root mean square), which misses our bar of 0.6, though an absorption also has the attraction that these leave out. The error in a change was 1.2 eV, against 2.1 for predicting none. HSE06's thermodynamic levels in two silicate glasses failed against redox potentials in melts: under 80% of pairs were in order, and changes were worse than predicting none. A melt compensates each charge and these cells don't, and the errors follow the defect's charge, by about 1 eV for each unit.", "definitions": "A level is the Fermi level at which two relaxed charges are equal in energy, whatever barrier lies between them. A vertical level keeps the atoms of its first charge, and has no attraction between electron and hole. Each method's edges are its own highest filled and lowest empty levels of the same cell with nothing added. They can be tail states, and they and the film's own traps can lie on the miscoordinated atoms that a fast quench leaves. U is the level at which a charge gains an electron less that at which it loses one. It is given only at sites where every carrier is on or beside the defect, and the spin on the Si changes in both steps with no bond between anions made or broken, so its mean needn't be the difference of the mean levels. A carrier counts as spread if under about half of it lies in a sphere of 15 atoms' volume. So small a cell can't hold a shallow, hydrogen-like state. A state with no unpaired electron is spin-restricted. Each method has its own state of each charge, which is the lowest that it found, except that one with a spread carrier has to be 0.7 eV lower to count, and one with a carrier trapped elsewhere 0.5 eV. Charges that weren't tried can be lower, as the film itself can trap further carriers. A bond is any contact within 0.45 Å of the covalent radii's sum that no third atom bridges at over 80°. Formation energies have the Fermi level at the method's own valence edge, and exchange atoms with Si and fcc Al. They leave out what the glass itself gained, where undoing the defect shows a gain. If the Si held all the change, its formal valence would be the charge plus 3. An atom's spin or share is that in its Voronoi cell.", "charges_tried": ["+1", "0", "−1"], "site": "4 of 6", "place_angstrom": [0.63, 0.97, 4.49], "bonds_of_the_Al_that_was_there_in_r2scan": "O at 1.83, O at 1.84, O at 1.88, O at 1.90, O at 1.96, O at 2.14 Å", "the_host_cells_atoms_by_number_of_bonds_in_r2scan": {"Al": {"4": 10, "5": 8, "6": 2}, "O": {"2": 2, "3": 54, "4": 13, "5": 1}, "Zr": {"5": 1, "6": 8, "7": 10, "8": 1}}, "structure_before_relaxing_made_from_the_r2scan_host": {"lattice_angstrom": [[10.825, 0.363, -0.146], [0.36, 10.8, 0.11], [-0.147, 0.114, 10.931]], "positions_angstrom": {"Al1": [8.62, 1.6, 8.9], "Al2": [7.58, 10.21, 0.3], "Al3": [9.9, 3.07, 6.56], "Al4": [7.28, 7.01, 9.49], "Al5": [2.55, 7.29, 1.94], "Al6": [4.23, 2.61, 1.33], "Al7": [7.4, 5.77, 1.21], "Al8": [0.47, 0.32, 7.69], "Al9": [3.41, 1.1, 4.15], "Al10": [5.43, 6.5, 3.53], "Al11": [4.3, 4.5, 7.26], "Al12": [2.96, 9.18, 3.81], "Al13": [6.0, 3.12, 3.83], "Al14": [-0.04, 1.85, 0.77], "Al15": [7.26, 8.46, 2.86], "Al16": [5.66, 9.37, 5.38], "Al17": [8.4, 4.58, 8.65], "Al18": [2.14, 2.72, 6.81], "Al19": [8.94, 8.15, 7.1], "O20": [10.21, 2.54, 4.97], "O21": [6.53, 9.32, 1.5], "O22": [3.67, 8.76, 9.24], "O23": [0.43, 10.71, 1.55], "O24": [4.21, 10.71, 0.08], "O25": [4.81, 0.51, 8.17], "O26": [4.79, 2.16, 4.75], "O27": [2.15, 1.82, 5.27], "O28": [8.53, 4.0, 7.0], "O29": [3.69, 6.69, 3.3], "O30": [4.61, 6.11, 6.29], "O31": [0.76, 6.1, 5.64], "O32": [2.18, 10.78, 3.63], "O33": [6.29, 4.76, 0.22], "O34": [-0.23, 4.74, 3.29], "O35": [3.4, 4.2, 1.33], "O36": [8.05, 9.9, 3.7], "O37": [4.32, 10.17, 4.61], "O38": [8.63, 4.89, 4.64], "O39": [10.26, 11.22, 3.91], "O40": [4.17, 5.38, 8.77], "O41": [3.5, 7.03, 0.4], "O42": [6.34, 9.62, 10.0], "O43": [1.32, 6.0, 1.52], "O44": [7.97, 8.26, 8.53], "O45": [9.11, 2.29, 1.45], "O46": [7.23, 1.41, 7.67], "O47": [8.36, 7.0, 5.92], "O48": [5.66, 8.69, 7.03], "O49": [9.15, 9.68, 1.04], "O50": [2.59, 8.17, 5.22], "O51": [3.8, 2.76, 7.63], "O52": [1.46, 5.86, 9.66], "O53": [1.82, 1.6, 0.18], "O54": [6.36, 6.85, 2.08], "O55": [3.65, 8.99, 2.11], "O56": [10.57, 7.65, 7.48], "O57": [10.7, 8.15, 10.39], "O58": [1.82, 1.35, 8.07], "O59": [0.53, 3.49, 7.22], "O60": [8.59, 10.71, 9.57], "O61": [8.31, 6.47, 10.85], "O62": [1.35, 8.34, 2.83], "O63": [5.57, 7.18, 9.95], "O64": [4.28, 2.88, 10.47], "O65": [8.04, 4.44, 2.07], "O66": [5.87, 3.84, 6.74], "O67": [10.41, 8.63, 4.76], "O68": [6.79, 1.08, 0.3], "O69": [8.05, 3.19, 9.64], "O70": [8.78, 9.86, 6.69], "O71": [3.44, 1.49, 2.39], "O72": [2.33, 7.25, 7.62], "O73": [7.53, 2.31, 4.31], "O74": [1.0, 10.54, 6.13], "O75": [5.95, 4.93, 4.22], "O76": [0.12, 3.72, 0.63], "O77": [2.59, 4.58, 6.71], "O78": [10.08, 1.5, 10.01], "O79": [9.78, 1.59, 7.48], "O80": [2.48, 4.45, 4.0], "O81": [8.9, 7.62, 2.83], "O82": [6.11, 8.03, 4.27], "O83": [0.55, 2.24, 2.78], "O84": [1.88, 9.37, 0.04], "O85": [9.94, 5.39, 8.88], "O86": [7.17, 5.76, 8.25], "O87": [0.75, 9.53, 8.53], "O88": [5.77, 2.88, 2.13], "O89": [6.55, 10.82, 5.9], "Zr90": [4.49, 7.41, 8.03], "Zr91": [0.79, 5.48, 7.75], "Zr92": [1.76, 7.99, 9.61], "Zr93": [8.18, 0.37, 4.97], "Zr94": [7.35, 2.85, 0.66], "Zr95": [2.52, 10.81, 1.46], "Zr96": [4.41, 5.19, -0.19], "Zr97": [9.41, 3.4, 3.21], "Zr98": [10.46, 10.26, 10.58], "Zr99": [5.48, 1.82, 6.74], "Zr100": [9.79, 6.57, 4.32], "Zr101": [1.53, 4.06, 2.33], "Zr102": [7.21, 5.27, 6.0], "Zr103": [2.76, 5.99, 5.14], "Zr104": [10.26, 9.55, 2.82], "Zr105": [10.56, 6.12, 10.76], "Zr106": [4.77, 8.91, 11.19], "Zr107": [3.39, 1.39, 9.45], "Zr108": [0.95, 8.51, 6.37], "Zr109": [7.04, 10.16, 8.16], "Si110": [0.63, 0.97, 4.49]}}, "gap_in_hse06_ev": 5.17, "gap_in_r2scan_ev": 4.0, "levels": [{"charges": "+1/0", "above_valence_edge_in_hse06_ev": 4.47, "below_conduction_edge_in_hse06_ev": 0.7, "above_valence_edge_in_r2scan_ev": 3.63, "notes_on_hse06": ["Here a carrier lies mainly on the film's atoms beyond the defect's first neighbours at charge 0, in a trap that the film has anyway or that the defect made."]}, {"charges": "0/−1", "above_valence_edge_in_hse06_ev": 4.67, "below_conduction_edge_in_hse06_ev": 0.5, "above_valence_edge_in_r2scan_ev": 3.87, "notes_on_hse06": ["Here a carrier lies mainly on the film's atoms beyond the defect's first neighbours at charge 0 and −1, in a trap that the film has anyway or that the defect made."]}], "gained_by_the_glass_itself_in_r2scan_ev": 0.07, "states_in_hse06": [{"charge": "+1", "unpaired_electrons": 0, "lowest_of_the_charges_tried_at_fermi_levels": "below 4.47 eV", "formation_energy_in_r2scan_ev": -0.96, "correction_included_in_hse06_ev": 0.15, "bonds_of_the_added_Si": "O at 1.67, O at 1.69, O at 1.70, O at 1.78, O at 1.80 Å", "other_minima": [{"uncorrected_energy_over_this_in_hse06_ev": 0.19, "unpaired_electrons": 0}], "unpaired_electrons_tried_in_either_method": [0], "starts": {"HSE06": 2, "r²SCAN": 8}, "largest_force_ev_per_angstrom": 0.026, "relaxed_positions_of_atoms_that_moved_over_0.15_angstrom": {"Al1": [8.63, 1.52, 8.63], "Al3": [9.8, 3.23, 6.21], "Al4": [7.33, 6.88, 9.59], "Al7": [7.6, 5.91, 1.52], "Al8": [0.31, 0.39, 7.84], "Al11": [4.24, 4.5, 7.41], "Al14": [0.21, 2.08, 0.8], "Al15": [7.34, 8.62, 2.99], "Al17": [8.41, 4.44, 8.74], "Al19": [8.79, 8.03, 7.13], "O20": [10.64, 2.63, 4.79], "O21": [6.62, 9.15, 1.5], "O23": [0.42, 10.9, 1.42], "O28": [8.43, 3.81, 7.13], "O32": [2.04, 10.89, 3.7], "O33": [6.61, 4.69, 0.03], "O34": [-0.25, 4.91, 3.14], "O36": [8.29, 9.93, 3.72], "O38": [9.05, 4.63, 4.96], "O39": [10.36, 11.37, 4.08], "O40": [4.22, 5.4, 8.92], "O43": [1.34, 6.19, 1.48], "O45": [9.33, 2.47, 1.29], "O46": [7.2, 1.26, 7.51], "O54": [5.89, 6.41, 1.78], "O56": [10.45, 7.58, 7.38], "O57": [10.67, 8.24, 10.27], "O61": [8.4, 6.53, 10.99], "O62": [1.4, 8.58, 2.73], "O64": [4.37, 2.72, 10.5], "O65": [8.05, 4.38, 2.23], "O67": [10.42, 8.55, 4.54], "O68": [6.91, 1.05, 0.62], "O69": [8.17, 2.97, 9.63], "O73": [7.53, 2.32, 4.55], "O75": [6.08, 4.98, 4.29], "O76": [0.33, 3.88, 0.49], "O78": [10.31, 1.2, 9.31], "O79": [9.61, 1.53, 6.95], "O81": [8.35, 7.13, 2.83], "O83": [0.74, 2.51, 2.52], "O87": [0.8, 9.44, 8.36], "Zr93": [8.16, 0.42, 5.23], "Zr96": [4.75, 5.33, 0.0], "Zr97": [9.66, 3.47, 3.1], "Zr101": [1.68, 4.31, 2.25], "Zr102": [7.26, 5.11, 6.1], "Zr104": [10.36, 9.85, 2.81], "Si110": [0.72, 0.84, 4.78]}}, {"charge": "0", "unpaired_electrons": 1, "carriers": "some trapped elsewhere in the film", "lowest_of_the_charges_tried_at_fermi_levels": "above 4.47 eV and below 4.67 eV", "formation_energy_in_r2scan_ev": 2.67, "bonds_of_the_added_Si": "O at 1.68, O at 1.69, O at 1.71, O at 1.77, O at 1.80 Å", "atoms_with_most_spin": [{"atom": "Zr104", "spin": 0.34, "from_the_added_atom_angstrom": 3.3, "bonds": "O at 2.03, O at 2.06, O at 2.10, O at 2.17, O at 2.30, O at 2.40 Å"}, {"atom": "Zr100", "spin": 0.32, "from_the_added_atom_angstrom": 5.7, "bonds": "O at 2.06, O at 2.09, O at 2.19, O at 2.19, O at 2.20, O at 2.30 Å"}], "other_minima": [{"uncorrected_energy_over_this_in_hse06_ev": 0.08, "unpaired_electrons": 1}], "unpaired_electrons_tried_in_either_method": [1], "starts": {"HSE06": 3, "r²SCAN": 14}, "largest_force_ev_per_angstrom": 0.016, "relaxed_positions_of_atoms_that_moved_over_0.15_angstrom": {"Al1": [8.64, 1.52, 8.63], "Al3": [9.79, 3.24, 6.18], "Al4": [7.33, 6.89, 9.57], "Al5": [2.6, 7.43, 1.91], "Al7": [7.53, 5.88, 1.5], "Al8": [0.33, 0.43, 7.88], "Al14": [0.21, 2.06, 0.78], "Al15": [7.3, 8.59, 2.99], "Al19": [8.83, 8.05, 7.13], "O20": [10.59, 2.6, 4.75], "O21": [6.6, 9.15, 1.49], "O23": [0.45, 10.9, 1.4], "O28": [8.44, 3.84, 7.1], "O32": [2.04, 10.89, 3.71], "O33": [6.6, 4.68, 0.03], "O34": [-0.23, 4.96, 3.11], "O36": [8.25, 9.87, 3.74], "O38": [9.03, 4.63, 4.9], "O39": [10.36, 11.28, 4.14], "O40": [4.23, 5.4, 8.91], "O43": [1.37, 6.19, 1.44], "O45": [9.34, 2.46, 1.29], "O46": [7.2, 1.28, 7.53], "O54": [5.81, 6.37, 1.73], "O59": [0.4, 3.5, 7.14], "O61": [8.37, 6.52, 10.99], "O62": [1.43, 8.52, 2.81], "O64": [4.39, 2.73, 10.5], "O65": [8.03, 4.35, 2.2], "O68": [6.91, 1.03, 0.61], "O69": [8.17, 2.98, 9.62], "O73": [7.46, 2.27, 4.6], "O76": [0.31, 3.87, 0.47], "O78": [10.32, 1.23, 9.35], "O79": [9.63, 1.55, 6.98], "O81": [8.14, 7.02, 2.85], "O82": [5.99, 8.08, 4.14], "O83": [0.75, 2.52, 2.5], "O87": [0.83, 9.47, 8.42], "Zr93": [8.17, 0.39, 5.19], "Zr96": [4.75, 5.32, -0.01], "Zr97": [9.69, 3.54, 3.07], "Zr100": [9.79, 6.71, 4.26], "Zr101": [1.69, 4.32, 2.24], "Zr102": [7.3, 5.14, 6.03], "Zr104": [10.37, 9.71, 2.85], "Si110": [0.69, 0.82, 4.78]}}, {"charge": "−1", "unpaired_electrons": 0, "carriers": "some trapped elsewhere in the film", "lowest_of_the_charges_tried_at_fermi_levels": "above 4.67 eV", "formation_energy_in_r2scan_ev": 6.54, "correction_included_in_hse06_ev": 0.22, "bonds_of_the_added_Si": "O at 1.75, O at 1.77, O at 1.77, O at 1.83, O at 1.83, O at 1.87 Å", "trapped_pairs": [{"what": "a pair of electrons", "mainly_on": [{"atom": "Zr90", "share": 0.24, "from_the_added_atom_angstrom": 6.7, "bonds": "O at 2.12, O at 2.12, O at 2.15, O at 2.17, O at 2.23, O at 2.28 Å"}, {"atom": "Zr92", "share": 0.2, "from_the_added_atom_angstrom": 6.4, "bonds": "O at 2.05, O at 2.12, O at 2.20, O at 2.22, O at 2.26, O at 2.28, O at 2.30 Å"}, {"atom": "Zr96", "share": 0.19, "from_the_added_atom_angstrom": 7.5, "bonds": "O at 1.97, O at 2.12, O at 2.16, O at 2.17, O at 2.31, O at 2.67, O at 2.83 Å"}]}], "other_minima": [{"uncorrected_energy_over_this_in_hse06_ev": 0.25, "unpaired_electrons": 2}, {"uncorrected_energy_over_this_in_hse06_ev": 0.25, "unpaired_electrons": 0}], "unpaired_electrons_tried_in_either_method": [0, 2], "starts": {"HSE06": 3, "r²SCAN": 31}, "largest_force_ev_per_angstrom": 0.039, "relaxed_positions_of_atoms_that_moved_over_0.15_angstrom": {"Al14": [-0.18, 1.9, 0.73], "O20": [10.16, 2.43, 5.05], "O22": [3.75, 8.98, 9.24], "O25": [4.9, 0.5, 8.05], "O40": [4.36, 5.28, 8.65], "O41": [3.46, 7.23, 0.49], "O51": [3.85, 2.7, 7.46], "O52": [1.57, 5.74, 9.72], "O53": [1.61, 1.8, 0.54], "O55": [3.6, 9.13, 2.19], "O57": [10.83, 8.13, 10.45], "O64": [4.22, 2.7, 10.39], "O76": [-0.02, 3.77, 0.79], "O83": [0.5, 2.19, 3.1], "O84": [1.87, 9.59, -0.06], "O87": [0.84, 9.49, 8.4], "Zr92": [2.02, 7.98, 9.68], "Zr96": [4.24, 5.4, -0.34], "Zr107": [3.54, 1.22, 9.31]}}]}